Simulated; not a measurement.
{"material": "amorphous SiO₂/largely crystalline HfO₂ with an oxide layer of 75% Be and 25% Th", "family": "dipole layers between amorphous silica and largely crystalline hafnia", "design": {"dopant": "Be", "codopant": "Th", "share": 25}, "added_cations_1e14_per_cm2": {"Be": 5.44, "Th": 1.81}, "method": "Learned potentials made this structure. NEP89 quenched the two films, and PET-MAD relaxed them, and then, with every mass set to 25 u, melted the middle of the stack at 5000 K, held it at 3200 K for 4.5 ps, cooled it to 1400 K in 9 ps and then to 100 K, and relaxed it. r²SCAN at 500 eV (PAW, Γ point, dipole correction) then relaxed it for up to 12 steps, towards 0.12 eV/Å. Atoms tagged 0 stayed where the potentials put them, and those tagged 2 moved as one body. The undoped stacks' and crystalline oxides' values were calculated beforehand in the DFT code, with the same PAW files. A threshold shift is the vacuum step of a blank, which is the same stack with a layer of HfO₂, less this stack's.", "check_against_measurements": "This method missed its check: for six elements, differences between mean shifts were 0.32 V off, where 0.25 was allowed and predicting no change gives 0.44. That supports a large change's direction, and not its size. The other quantities are unchecked. No measured shift was compared for Be. No measured shift was compared for Th.", "limits": "There is no silicon channel, gate metal or fixed charge, and the layer was put at the interface by hand. The potentials have no explicit long-range electrostatics. PET-MAD's energies favour large dipoles more than r²SCAN's do, so it probably exaggerates differences between layers. The slab's free faces can set its gap. The melt's height is fixed by an assumed volume for each oxide, which the added thickness mostly repeats.", "note": "This is one small glass. Its step scatters from glass to glass by 0.6 to 1.2 V, depending on the layer, so only the mean of many is a prediction. A state's shares are as the DFT code divides it among the atoms, and another division would give other shares.", "zero_of_the_shifts": "The blank only adds HfO₂ to HfO₂, which should shift nothing, yet its vacuum step lies 0.26 ± 0.05 V from that of the stack with no layer, for an unknown cause. So the zero of these shifts is unsure by about that much, and those from the blank were mostly more negative than the measured ones. This layer's mean shift is negative from the blank and positive from the stack with no layer, so the calculation doesn't show which way it moves a threshold.", "threshold_shift_of_all_cells_V": {"mean": -0.109, "standard_error": 0.065, "cells": 127, "mean_from_the_stack_with_no_layer": 0.157}, "r2SCAN": {"vacuum_step_hafnia_less_silica_eV": -1.015, "slab_gap_eV": 4.374, "highest_filled_state_shares": {"O": 0.93, "Si": 0.01, "Hf": 0.04, "Be": 0.02, "Th": 0.0}, "lowest_empty_state_shares": {"O": 0.4, "Si": 0.0, "Hf": 0.58, "Be": 0.0, "Th": 0.01}, "threshold_shift_V": -0.13, "largest_force_left_eV_per_angstrom": 0.117, "dopants": {"Be": {"effective_coordination_number": 3.21, "oxygen_bond_angstrom": 1.587, "share_of_its_oxygens_on_Si": 0.41, "share_of_its_oxygens_on_Hf": 0.53}, "Th": {"effective_coordination_number": 4.69, "oxygen_bond_angstrom": 2.301, "share_of_its_oxygens_on_Si": 0.33, "share_of_its_oxygens_on_Hf": 0.67}}, "Si_O_Si_bridges": 42, "oxygens_on_one_Si": 12, "O_O_bonds": 0}, "structure_from_the_learned_potentials": {"cell_angstrom": [10.5, 10.5, 28.0], "elements": "O O O O O O O O O Si O O Si Si O Si Si Si O O O O O O O Si O O O O O Si O O O O O O O O O O Si Si Si O Si O O O Si O O O Si Si O O Si Si Si O Si O Si Si O O Si O Si Si O Hf O O Hf Hf Hf O O Hf Hf O O O O Hf O O O O Hf Hf Hf Hf Hf O O O O Hf Hf O O O Hf O Hf O O O Hf Hf O O Hf O O Hf O Hf O O O Hf Hf O O O O O O Hf O O O O O O O O O O O Be Be Be Th Be Be O O Th O O Be O O O O O", "tags": "011011101101010001010010001001110010000111001101111111010001000001001111211122121221111211221111112221122222122211212222221212211111221222121111111111111111111111", "positions_angstrom": [[2.528, 2.356, 7.731], [2.505, 8.327, 10.911], [8.569, 10.271, 10.449], [9.384, 2.866, 5.458], [0.716, 10.465, 9.916], [0.449, 0.997, 12.292], [2.266, 2.851, 16.85], [5.701, 1.542, 8.117], [6.08, 1.319, 10.713], [1.463, 7.559, 9.935], [9.777, 0.232, 5.728], [1.116, 6.124, 10.645], [1.121, 2.605, 8.505], [9.611, 0.796, 13.22], [4.651, 5.591, 5.189], [5.046, 5.304, 8.343], [5.757, 1.38, 6.504], [9.861, 9.638, 9.695], [10.267, 6.33, 7.544], [6.434, 9.779, 14.949], [6.161, 8.542, 7.846], [0.676, 4.146, 8.349], [3.646, 6.018, 14.549], [8.3, 8.687, 6.177], [2.06, 7.514, 8.329], [2.782, 2.344, 6.113], [4.512, 9.342, 12.659], [6.246, 7.569, 5.403], [6.214, 5.723, 7.311], [7.052, 7.764, 10.13], [10.417, 8.153, 10.028], [10.207, 5.486, 11.185], [2.756, 3.814, 5.425], [6.211, 10.37, 6.029], [7.882, 2.335, 9.668], [10.495, 1.789, 7.664], [9.468, 9.701, 8.183], [2.093, 6.323, 6.02], [4.251, 1.66, 5.891], [4.749, 9.166, 10.01], [1.372, 2.335, 10.1], [6.008, 4.847, 14.99], [6.706, 8.83, 6.349], [8.045, 3.649, 6.045], [3.699, 9.417, 11.235], [3.86, 3.238, 14.648], [3.29, 5.213, 6.007], [8.595, 5.398, 17.144], [8.233, 1.253, 12.382], [4.85, 6.614, 9.271], [3.557, 2.402, 15.999], [5.6, 3.939, 9.21], [8.97, 6.487, 11.863], [8.323, 7.316, 14.271], [1.117, 7.121, 7.058], [7.751, 1.139, 10.82], [1.428, 1.684, 5.464], [7.371, 4.934, 5.217], [9.78, 4.975, 8.31], [1.403, 0.955, 10.971], [6.162, 5.963, 5.706], [6.855, 2.518, 6.068], [9.676, 9.382, 6.612], [8.59, 4.231, 7.485], [10.389, 1.69, 6.032], [5.705, 8.04, 9.316], [3.717, 4.89, 7.537], [0.492, 8.458, 6.367], [9.543, 8.374, 14.611], [9.329, 5.122, 9.851], [6.222, 2.42, 9.38], [8.086, 6.094, 13.242], [3.496, 9.171, 22.811], [5.365, 6.824, 18.503], [6.928, 2.841, 18.521], [3.402, 5.62, 19.172], [1.746, 2.771, 22.381], [1.747, 8.02, 22.379], [10.415, 4.37, 17.08], [6.998, 6.73, 22.748], [3.66, 2.937, 19.028], [3.496, 5.356, 21.281], [5.247, 8.019, 22.38], [8.864, 2.929, 16.834], [5.264, 10.323, 17.377], [3.624, 0.829, 15.491], [7.002, 5.686, 19.226], [0.0, 0.106, 21.28], [8.3, 4.589, 13.743], [1.544, 8.322, 16.985], [10.494, 3.921, 22.805], [5.245, 9.486, 20.991], [1.884, 1.854, 18.668], [5.274, 1.496, 18.677], [1.736, 6.941, 18.656], [2.037, 6.964, 15.389], [6.828, 3.966, 16.811], [8.692, 0.305, 17.174], [10.497, 6.732, 22.747], [3.498, 1.481, 22.753], [1.747, 4.235, 20.989], [7.021, 9.49, 17.01], [3.297, 9.674, 17.085], [8.749, 9.49, 20.987], [1.749, 1.508, 20.799], [8.75, 6.761, 20.793], [8.746, 2.769, 22.374], [10.498, 9.173, 22.805], [8.731, 1.729, 18.642], [6.994, 3.919, 22.8], [5.243, 1.507, 20.793], [6.998, 1.48, 22.744], [8.711, 6.707, 18.721], [10.45, 9.636, 17.566], [5.246, 6.758, 20.796], [9.653, 1.757, 14.485], [5.245, 2.77, 22.374], [8.746, 4.238, 20.986], [8.752, 1.51, 20.791], [10.496, 5.355, 21.279], [1.749, 6.757, 20.796], [6.997, 0.103, 21.278], [10.391, 0.374, 19.179], [3.497, 3.922, 22.807], [10.352, 8.08, 18.809], [6.996, 5.355, 21.279], [3.497, 0.104, 21.285], [5.852, 7.649, 16.575], [1.607, 5.784, 16.979], [7.28, 8.137, 18.496], [0.121, 2.868, 18.568], [9.202, 8.644, 16.177], [1.75, 9.484, 20.987], [8.748, 8.022, 22.376], [7.042, 0.39, 19.139], [3.496, 6.73, 22.751], [10.497, 1.48, 22.751], [5.244, 4.236, 20.985], [3.632, 8.032, 18.368], [6.997, 9.171, 22.804], [3.444, 0.363, 19.045], [7.116, 2.531, 15.206], [0.046, 5.566, 19.049], [6.664, 6.508, 12.553], [0.469, 7.64, 14.392], [8.616, 2.178, 15.498], [7.463, 6.958, 11.248], [9.976, 4.254, 13.799], [5.398, 1.184, 13.842], [6.83, 3.746, 14.054], [4.465, 4.679, 14.698], [1.594, 0.309, 17.26], [9.482, 9.72, 13.682], [5.366, 7.74, 14.393], [2.916, 0.399, 11.28], [10.484, 4.462, 12.354], [4.009, 4.349, 18.495], [4.997, 2.518, 16.843], [6.0, 2.932, 13.004], [5.153, 5.014, 17.589], [0.122, 4.498, 15.143], [3.434, 8.488, 15.371]]}, "structure_after_r2SCAN": {"cell_angstrom": [10.5, 10.5, 28.0], "elements": "O O O O O O O O O Si O O Si Si O Si Si Si O O O O O O O Si O O O O O Si O O O O O O O O O O Si Si Si O Si O O O Si O O O Si Si O O Si Si Si O Si O Si Si O O Si O Si Si O Hf O O Hf Hf Hf O O Hf Hf O O O O Hf O O O O Hf Hf Hf Hf Hf O O O O Hf Hf O O O Hf O Hf O O O Hf Hf O O Hf O O Hf O Hf O O O Hf Hf O O O O O O Hf O O O O O O O O O O O Be Be Be Th Be Be O O Th O O Be O O O O O", "tags": "011011101101010001010010001001110010000111001101111111010001000001001111211122121221111211221111112221122222122211212222221212211111221222121111111111111111111111", "positions_angstrom": [[2.528, 2.356, 7.731], [2.487, 8.387, 10.862], [8.469, 10.289, 10.456], [9.384, 2.866, 5.458], [0.543, 10.613, 10.086], [0.694, 1.347, 12.398], [2.304, 3.659, 16.502], [5.701, 1.542, 8.117], [6.163, 1.495, 10.764], [1.454, 7.584, 9.913], [9.777, 0.232, 5.728], [1.124, 6.154, 10.617], [1.121, 2.605, 8.505], [9.756, 1.403, 13.155], [4.651, 5.591, 5.189], [5.046, 5.304, 8.343], [5.757, 1.38, 6.504], [9.8, 9.68, 9.718], [10.267, 6.33, 7.544], [6.525, 10.465, 14.677], [6.161, 8.542, 7.846], [0.676, 4.146, 8.349], [3.749, 6.718, 14.315], [8.3, 8.687, 6.177], [2.06, 7.514, 8.329], [2.782, 2.344, 6.113], [4.517, 9.385, 12.474], [6.246, 7.569, 5.403], [6.214, 5.723, 7.311], [7.095, 7.792, 10.034], [10.435, 8.222, 10.001], [10.211, 5.522, 11.16], [2.756, 3.814, 5.425], [6.211, 10.37, 6.029], [7.913, 2.33, 9.462], [10.495, 1.789, 7.664], [9.468, 9.701, 8.183], [2.093, 6.323, 6.02], [4.251, 1.66, 5.891], [4.737, 9.2, 9.888], [1.427, 2.413, 10.078], [6.065, 5.481, 14.753], [6.706, 8.83, 6.349], [8.045, 3.649, 6.045], [3.69, 9.476, 11.096], [3.918, 3.958, 14.276], [3.29, 5.213, 6.007], [8.642, 6.255, 16.808], [8.482, 1.686, 12.144], [4.853, 6.613, 9.277], [3.576, 3.18, 15.645], [5.602, 3.955, 9.194], [9.114, 6.679, 11.816], [8.431, 7.893, 14.116], [1.117, 7.121, 7.058], [7.839, 1.271, 10.725], [1.428, 1.684, 5.464], [7.371, 4.934, 5.217], [9.78, 4.975, 8.31], [1.441, 1.08, 10.987], [6.162, 5.963, 5.706], [6.855, 2.518, 6.068], [9.676, 9.382, 6.612], [8.59, 4.231, 7.485], [10.389, 1.69, 6.032], [5.71, 8.035, 9.292], [3.717, 4.89, 7.537], [0.492, 8.458, 6.367], [9.582, 8.981, 14.54], [9.304, 5.184, 9.834], [6.246, 2.462, 9.332], [8.247, 6.536, 13.24], [3.542, 10.075, 22.472], [5.386, 7.649, 18.235], [6.952, 3.701, 18.236], [3.468, 6.492, 18.841], [1.793, 3.674, 22.042], [1.794, 8.923, 22.039], [10.477, 5.2, 16.794], [7.045, 7.634, 22.408], [3.696, 3.822, 18.712], [3.542, 6.259, 20.941], [5.293, 8.922, 22.04], [8.901, 3.779, 16.573], [5.299, 11.158, 17.074], [3.633, 1.586, 15.201], [7.087, 6.574, 18.879], [0.047, 1.01, 20.941], [8.405, 5.068, 13.83], [1.577, 9.174, 16.648], [10.541, 4.825, 22.465], [5.292, 10.39, 20.652], [1.959, 2.736, 18.334], [5.307, 2.366, 18.332], [1.786, 7.832, 18.34], [2.165, 7.739, 15.115], [6.948, 4.834, 16.55], [8.752, 1.256, 16.644], [10.544, 7.636, 22.408], [3.545, 2.385, 22.414], [1.794, 5.139, 20.65], [7.058, 10.333, 16.778], [3.337, 10.506, 16.753], [8.796, 10.394, 20.648], [1.796, 2.412, 20.46], [8.797, 7.664, 20.454], [8.793, 3.672, 22.035], [10.544, 10.077, 22.466], [8.776, 2.602, 18.326], [7.04, 4.823, 22.461], [5.29, 2.411, 20.454], [7.044, 2.384, 22.405], [8.777, 7.629, 18.359], [10.508, 10.48, 17.263], [5.293, 7.662, 20.456], [9.688, 2.58, 14.258], [5.292, 3.673, 22.035], [8.793, 5.142, 20.647], [8.799, 2.414, 20.452], [10.543, 6.258, 20.94], [1.796, 7.661, 20.456], [7.044, 1.007, 20.939], [10.35, 1.223, 18.83], [3.543, 4.826, 22.468], [10.467, 8.986, 18.565], [7.042, 6.259, 20.94], [3.543, 1.008, 20.945], [5.968, 8.449, 16.4], [1.693, 6.616, 16.695], [7.373, 9.078, 18.299], [0.183, 3.727, 18.286], [9.209, 9.242, 16.11], [1.796, 10.387, 20.648], [8.795, 8.926, 22.036], [7.131, 1.248, 18.741], [3.543, 7.634, 22.412], [10.544, 2.384, 22.412], [5.291, 5.14, 20.645], [3.659, 8.9, 18.082], [7.044, 10.075, 22.465], [3.49, 1.25, 18.719], [7.136, 3.079, 15.061], [0.08, 6.467, 18.721], [6.824, 6.889, 12.52], [0.508, 8.317, 14.201], [8.635, 2.634, 15.487], [7.585, 7.091, 11.184], [10.024, 4.323, 13.784], [5.576, 1.877, 13.674], [6.958, 4.306, 13.907], [4.536, 5.366, 14.39], [1.631, 1.147, 16.975], [9.493, 10.421, 13.789], [5.521, 8.316, 14.201], [2.935, 0.453, 11.124], [10.409, 4.419, 12.255], [4.06, 5.212, 18.162], [4.973, 3.322, 16.53], [6.225, 3.569, 12.76], [5.228, 5.838, 17.306], [0.263, 5.108, 14.906], [3.576, 9.206, 15.151]]}, "run_times": ["melt and quench of 2 cells with the learned potential PET-MAD, 64 runs (162 atoms): 2,350 to 7,315 s each on 4 vCPUs (AMD EPYC, Intel Xeon).", "r²SCAN relaxation, 128 runs (162 atoms): 141 to 1,270 s each on 16 vCPUs (AMD EPYC, Intel Xeon).", "HSE06 single point, 4 runs (162 atoms): 645 to 1,052 s each on 16 vCPUs (AMD EPYC, Intel Xeon)."]}